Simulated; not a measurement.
{"material": "amorphous SiO₂/largely crystalline HfO₂ with an oxide layer of Sn", "family": "dipole layers between amorphous silica and largely crystalline hafnia", "design": {"dopant": "Sn", "codopant": null, "share": 50}, "added_cations_1e14_per_cm2": {"Sn": 7.26}, "method": "Learned potentials made this structure. NEP89 quenched the two films, and PET-MAD relaxed them, and then, with every mass set to 25 u, melted the middle of the stack at 5000 K, held it at 3200 K for 4.5 ps, cooled it to 1400 K in 9 ps and then to 100 K, and relaxed it. r²SCAN in our DFT code at 500 eV (PAW, Γ point, dipole correction) then relaxed it for up to 12 steps, towards 0.12 eV/Å. Atoms tagged 0 stayed where the potentials put them, and those tagged 2 moved as one body. The undoped stacks' and crystalline oxides' values were calculated beforehand in our DFT code, with the same PAW files. A threshold shift is the vacuum step of a blank, which is the same stack with a layer of HfO₂, less this stack's.", "check_against_measurements": {"summary": "This method missed its check against measured shifts twice. At first, against the stack with no layer, only three of La, Al, Y, Mg and Sc had the right sign, where four were asked. The blank was brought in after that, and Ti, Ta, Sr and three lanthanides were tried, the last with Y standing in for them in the melt. Differences between layers were then 0.32 V off (root mean square), where 0.25 was allowed and predicting no change gives 0.44. Against the blank, ten of the 11 shifts were too negative, and two of the three measured as positive weren't reproduced. The most negative shift was about twice the largest reported for it, and for the four new elements with negative measured shifts, differences were no better than predicting none. So the check supports a large change's direction, and not its size. Most measured doses are unknown, and two values are inferred from abstracts. The other elements, and the gap, thickness and energy, are unchecked.", "properties": {"threshold shift": {"bar": "missed, with differences between layers 0.32 V off, where 0.25 was allowed and predicting no change gives 0.44, and two of three measured positive shifts not reproduced", "least_change_taken_as_resolved": "0.75 V"}}}, "limits": "There is no silicon channel, gate metal or fixed charge, and the layer was put at the interface by hand. The potentials have no explicit long-range electrostatics. PET-MAD's energies favour large dipoles more than r²SCAN's do, so it probably exaggerates differences between layers. The slab's free faces can set its gap. The melt's height is fixed by an assumed volume for each oxide, which the added thickness mostly repeats.", "zero_of_the_shifts": "The blank only adds HfO₂ to HfO₂, which should shift nothing, yet its vacuum step lies 0.26 ± 0.05 V from that of the stack with no layer, for an unknown cause. So the zero of these shifts is unsure by about that much, and those from the blank were mostly more negative than the measured ones. This layer's mean shift is negative from the blank and positive from the stack with no layer, so the calculation doesn't show which way it moves a threshold.", "cells": 121, "threshold_shift_V": {"mean": -0.005, "standard_error": 0.066}, "added_thickness_angstrom": {"mean": 2.793, "standard_error": 0.024}, "slab_gap_r2SCAN_plus_HSE06_opening_eV": {"mean": 3.574, "standard_error": 0.064}, "energy_per_cation_from_crystalline_oxide_eV": {"mean": 0.857, "standard_error": 0.033}, "single_cells_shifts_V": [-0.79, 1.85, -1.58, -0.37, 0.46, -1.14, -0.11, 0.17, -0.1, -0.64, 1.21, -0.42, 0.04, -0.41, 0.02, 0.19, 1.12, 0.69, -0.14, 0.35, 0.48, -0.01, -1.14, 0.11, -0.1, 0.57, 0.03, -0.31, 0.15, -1.84, -0.25, -1.14, 0.67, 0.35, -0.6, 0.26, -0.06, -0.15, 0.43, 1.45, -0.42, -0.46, 0.1, 0.33, 0.96, 0.74, 0.36, 1.09, 0.45, -1.02, -0.61, -1.25, -0.22, 0.45, 0.02, 0.11, -0.07, 0.36, -0.31, -0.33, -0.2, -1.02, 0.54, 1.19, 1.1, 0.92, 0.26, 1.09, 1.92, -0.76, -0.47, -0.1, -0.53, -0.98, -1.08, 0.42, -0.25, -1.77, -0.85, -0.06, -0.75, 0.67, -1.6, -0.76, 0.23, -0.53, 1.15, 0.52, 0.42, -0.28, -0.97, 0.64, 0.71, 0.5, -0.12, 0.96, 0.33, 0.33, -0.12, -0.09, -0.43, 0.07, 0.53, -0.16, -1.08, -1.29, 0.84, -0.46, 0.11, 0.09, -0.9, 0.3, 0.52, 0.77, 0.74, 0.24, -0.74, -0.59, 0.34, 0.47, -0.18], "report": "Means over 121 cells, each ± its standard error. Learned potentials melted, quenched and relaxed them, and r²SCAN relaxed their middles further.\nLeft out: 5 because the gap was under 0.2 eV; 2 because an atom of the melt reached an outer face.\nThreshold shift from the blank: −0.01 ± 0.07 V. Single cells scatter by 0.73 V, with quartiles of −0.46, +0.02 and +0.46 V.\nThat is a dipole of −0.00 ± 0.02 D for each added cation, counted positive where the hafnia's side is positive.\nFrom the stack with no layer, the shift would be +0.25 ± 0.07 V. The check against measurements didn't settle which zero is better.\nFormal ionic charges on the same atoms, with no electronic screening, would give −0.83 ± 0.49 V from the blank.\nIn 4 of the cells, HSE06 at fixed atoms moves the shift by −0.04 ± 0.02 V. That isn't included.\nNo measured shift was compared for Sn.\nSn: effective coordination number 4.8, with Sn–O bonds of 2.02 Å. Of its oxygens, 37% also bind Si and 55% Hf. Its depths have a standard deviation of 2.0 Å.\nAgainst the stack with no layer, Si–O–Si bridges change by −2.4 ± 0.2 a cell, and oxygens on just one Si by +5.1 ± 0.4. Against the blank, whose HfO₂ itself opens about two bridges, they change by −0.4 ± 0.2 and +0.9 ± 0.4.\nCells with an O–O bond: 8.\nThickness added to the stack with no layer: +2.79 ± 0.02 Å. The melt was held 2.79 Å taller, by an assumed 38.4 Å³ for each added cation with its oxygen, so this thickness mostly repeats an input.\nGap of the whole slab: 3.57 ± 0.06 eV, against 5.09 in the blank. It is r²SCAN's mean of 2.49 eV, plus the 1.08 eV that HSE06 adds in 4 of the cells.\nIn r²SCAN the highest filled state lies 94% on O, with 35% in the two unmelted outer layers. In r²SCAN the lowest empty state lies 58% on O, 35% on Sn, with 1% in the two unmelted outer layers. A state's shares are as our DFT code divides it among the atoms, and another division would give other shares.\nEnergy to take in a cation from SnO₂ (space group 136, relaxed in r²SCAN in VASP): +0.86 ± 0.03 eV. It includes what the fast quench leaves in the glass.\nr²SCAN's root mean square force on the melted atoms was 0.22 eV/Å before it relaxed them. The largest force left in a cell has a median of 0.11 eV/Å, and is at most 2.85.", "run_times": ["melt and quench of 2 cells with the learned potential PET-MAD, 64 runs (168 atoms): 2,210 to 6,397 s each on 4 vCPUs (AMD EPYC, Intel Xeon).", "r²SCAN relaxation in our DFT code, 126 runs (168 atoms): 108 to 1,826 s each on 16 vCPUs (AMD EPYC, Intel Xeon).", "HSE06 single point in our DFT code, 4 runs (168 atoms): 455 to 894 s each on 16 vCPUs (AMD EPYC, Intel Xeon)."]}